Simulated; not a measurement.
{"formula": "Co3Sn(PO4)4", "space_group": "Pm", "property": "relaxed structure and formation energy", "method": {"name": "r²SCAN+U (U = 2.3 eV on Co)", "program": "dft", "known_error": "On oxides and halides with a U in our tests, it missed measured formation enthalpies by 0.03 eV per atom and volumes by 1% on average. Its competing phases and elements may have used any of our builds. Put on one zero, their energies agreed within 0.13 meV per atom in nine of ten, but about one magnetic run in fifty ended in another state."}, "notes": ["A learned potential took the relaxation's first steps, and DFT finished it. No distortion of lower symmetry was looked for, except any that an order of spins or orbitals brings, so the crystal may be unstable against one.", "The values with spin–orbit coupling rest on a further run, with no atom moved and the spins started along c. All the others leave it out.", "The hull is built from a list of measured and predicted phases of these elements, in the same method. Most of those were relaxed by a learned potential and then loosely by DFT, which in a few left the potential's cell as it was.", "The energies of the metals with a U, and of O₂, F₂ and Cl₂, each have a shift that is fitted to measured formation enthalpies.", "A label such as Co1 counts that element's sites, in the structure's order.", "The formation energy is relative to Co's fitted energy, grey Sn, black P (measured enthalpies usually start from red P or else from white P, which lies higher) and O₂'s fitted energy.", "Its gap is called direct or indirect in the zone of the magnetic cell, which is twice as large as the crystal's primitive cell and folds its bands.", "In our tests on oxides, the gap in r²SCAN with a U missed measured ones by 0.5 eV on average, and was about as often too wide as too narrow.", "r²SCAN+U can choose the wrong magnetic order, or give one to a crystal that really has none."], "caution": "Some of these results are doubtful; see the notes after them.", "values": {"formation_energy_eV_per_atom": -2.032, "energy_above_hull_meV_per_atom": 49, "band_gap_eV": 0.71, "gap_is_direct": false, "least_direct_gap_eV": 0.76, "density_g_per_cm3": 4.07, "volume_Å3_per_atom": 11.48, "magnetic_order": "antiferromagnetic", "kind_of_order_is_decided_in_this_method": false, "net_moment_μB_per_formula_unit": 0.0, "formation_energy_with_spin_orbit_eV_per_atom": -2.031, "band_gap_with_spin_orbit_eV": 0.7, "dimensions_of_bonding": 3, "is_polar": true, "nearest_neighbours_Å": {"P–O": 1.49, "Co–O": 1.85, "Sn–O": 2.0}, "neighbours": {"Co1": "6 O (2 at 1.85, 2 at 2.11 and 2 at 2.15 Å, the nearest two 174° apart) [CoO₆ octahedron, uneven bonds, angles 68 to 109°]", "Co2": "6 O (2 at 1.98, 2 at 2.08 and 2 at 2.28 Å) [CoO₆ octahedron, uneven bonds, angles 64 to 113°]", "Co3": "6 O (1 at 1.95, 3 at 1.98 and 2 at 2.13 Å) [CoO₆ octahedron, angles 68 to 119°]", "Sn": "6 O (2 at 2.00, 2 at 2.05 and 2 at 2.14 Å) [SnO₆ octahedron, angles 67 to 112°]", "P1, P2, P3 and P4": "4 O at 1.49 to 1.58 Å", "O1, O2, O3, O4, O6 and O8": "1 P at 1.49 to 1.53 Å and 1 Co at 1.85 to 1.98 Å (P–O–Co 133 to 138°)", "O5 and O7": "1 P at 1.53 to 1.54 Å and 1 Sn at 2.00 Å (P–O–Sn 131 to 140°)", "O9 and O11": "1 P at 1.55 to 1.58 Å and 2 Co at 1.98 to 2.15 Å", "O10 and O12": "1 P at 1.57 Å, 1 Co at 2.08 to 2.28 Å and 1 Sn at 2.05 to 2.14 Å"}, "shortest_distances_of_other_pairs_Å": {"Co–Co": 3.75, "Co–Sn": 3.8}, "lowest_mixture_of_other_formulas": [{"formula": "Co3(PO4)2", "space_group": "P2_1/c", "share_of_atoms": 0.542, "formation_energy_eV_per_atom": -2.041, "structure_is_from": "the Materials Project"}, {"formula": "SnP2O7", "space_group": "P-1", "share_of_atoms": 0.417, "formation_energy_eV_per_atom": -2.341, "structure_is_from": "the Materials Project"}, {"formula": "O2", "share_of_atoms": 0.042}], "energy_above_that_mixture_meV_per_atom": 49}, "structure": {"cell": {"a": 4.814, "b": 5.828, "c": 9.818, "beta": 89.5}, "sites": [["Co", "1a", 0, 0, 0], ["Co", "1a", 0.3818, 0, 0.5077], ["Co", "1b", 0.5209, 0.5, 0.954], ["Sn", "1b", 0.8921, 0.5, 0.4477], ["P", "1a", 0.5509, 0, 0.8237], ["P", "1a", 0.8498, 0, 0.314], ["P", "1b", 0.0742, 0.5, 0.13], ["P", "1b", 0.3225, 0.5, 0.6404], ["O", "1a", 0.1538, 0, 0.3412], ["O", "1a", 0.2372, 0, 0.851], ["O", "1a", 0.6106, 0, 0.674], ["O", "1a", 0.7944, 0, 0.1606], ["O", "1b", 0.1414, 0.5, 0.2836], ["O", "1b", 0.2775, 0.5, 0.792], ["O", "1b", 0.6333, 0.5, 0.6083], ["O", "1b", 0.7617, 0.5, 0.1132], ["O", "2c", 0.222, 0.2944, 0.0595], ["O", "2c", 0.1712, 0.2975, 0.5654], ["O", "2c", 0.6951, 0.2069, 0.8984], ["O", "2c", 0.6945, 0.2075, 0.3834]], "relaxed_in": "r²SCAN+U (U = 2.3 eV on Co)", "before_relaxation": {"source": "a calculated one from the Materials Project", "space_group": "Pm", "cell": {"a": 4.919, "b": 5.976, "c": 9.906, "beta": 90.41}, "sites": [["Co", "1a", 0, 0, 0], ["Co", "1a", 0.426, 0, 0.5083], ["Co", "1b", 0.5073, 0.5, 0.9649], ["Sn", "1b", 0.928, 0.5, 0.4555], ["P", "1a", 0.5575, 0, 0.8343], ["P", "1a", 0.8831, 0, 0.322], ["P", "1b", 0.0674, 0.5, 0.129], ["P", "1b", 0.3713, 0.5, 0.6417], ["O", "1a", 0.1844, 0, 0.3501], ["O", "1a", 0.2474, 0, 0.8604], ["O", "1a", 0.6118, 0, 0.6843], ["O", "1a", 0.8201, 0, 0.1702], ["O", "1b", 0.1373, 0.5, 0.2817], ["O", "1b", 0.3232, 0.5, 0.7939], ["O", "1b", 0.6798, 0.5, 0.6172], ["O", "1b", 0.7556, 0.5, 0.11], ["O", "2c", 0.2106, 0.2977, 0.0599], ["O", "2c", 0.2212, 0.3008, 0.5669], ["O", "2c", 0.7032, 0.2021, 0.907], ["O", "2c", 0.7328, 0.204, 0.3944]]}}, "notes_on_the_results": {"notes": ["Through their 6 O, Co1 and Co3 each share an edge with 1 P, and corners with 4 Co (Co–O–Co 130 to 132°) and 4 P. Through its 6 O, Co2 shares an edge with 1 P, and corners with 4 Sn and 4 P. Through its 6 O, Sn shares an edge with 1 P, and corners with 4 Co and 4 P. Through its 4 O, each P shares edges with 0 to 1 Co and 0 to 1 Sn, and corners with 2 to 4 Co and 0 to 2 Sn.", "No other structure of this formula was found to lie lower.", "Against the structure on which the magnetic orders were first compared, the lowest one's relaxation strains the crystal by up to 1.1% and shifts atoms by up to 0.08 Å.", "Occupations of the d shells' natural orbitals, out of 1 for each spin, with U = 2.3 eV on Co: Co1, majority 1.00 × 3, 0.99 × 2 and minority 1.00, 0.32, 0.20, 0.18, 0.16; Co2, majority 1.00 × 4, 0.98 and minority 0.99 × 2, 0.12, 0.07, 0.03; Co3, majority 1.00 × 3, 0.99 × 2 and minority 1.00, 0.30 × 2, 0.13, 0.12.", "The electrons with a U may settle in several states, and this is the lowest that a search found in this cell."]}, "run_times": {"relaxation_and_ground_state": ["The learned potential PET-OMat, first guess at the structure, which DFT may not use (24 atoms): 12 s on 4 vCPUs (AMD EPYC).", "r²SCAN+U single point, 4 runs (24 atoms): from 21 s (48 k-points, light settings) to 60 s (36 k-points, spin-polarised) on 4 vCPUs (AMD EPYC), summing to 2.7 min.", "r²SCAN+U single point, 29 runs (spin-polarised): from 13 s (24 atoms, 48 k-points, light settings) to 40 s (48 atoms, 32 k-points, light settings) on 16 vCPUs (AMD EPYC), summing to 12 min.", "r²SCAN+U search for the lowest filling of the orbitals (24 atoms, 12 k-points, spin-polarised, light settings): 4.2 min on 4 vCPUs (AMD EPYC).", "r²SCAN+U search for the lowest filling of the orbitals (48 atoms, 9 k-points, spin-polarised, light settings): 3.7 min on 16 vCPUs (AMD EPYC).", "r²SCAN+U relaxation, 5 runs: from 27 s (24 atoms, 150 k-points, 2 steps) to 2.4 min (48 atoms, 40 k-points, spin-polarised, 15 steps) on 16 vCPUs (AMD EPYC), summing to 6.2 min.", "r²SCAN+U single point, 3 runs (spin-polarised): from 3.1 min (48 atoms, 12 k-points, light settings) to 10 min (48 atoms, 64 k-points) on 16 vCPUs (AMD EPYC), summing to 19 min.", "r²SCAN+U single point with band energies, 3 runs (48 atoms, spin-polarised): from 37 s (24 k-points, bands at 14 k-points) to 97 s (64 k-points, bands at 64 k-points) on 16 vCPUs (AMD EPYC), summing to 3.0 min.", "r²SCAN+U+SOC single point with band energies (48 atoms, 24 k-points, bands at 14 k-points): 92 s on 16 vCPUs (AMD EPYC).", "Together these used 12 vCPU-hours."]}}